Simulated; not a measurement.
{"formula": "Sr6Bi2AsI3", "space_group": "C2/m", "property": "orbital make-up of the electronic states", "method": {"name": "r²SCAN+rVV10, with Löwdin's projections of the states", "program": "our DFT code", "known_error": "In our tests on 61 crystals, our DFT code and VASP agreed within 0.05 eV on a centre and 1 point on a share nine times in ten, but another choice of orbitals often changes a share by 10 to 60% of itself, and typically moves a centre by 0.1 eV, or by 0.3 for an early metal's d and 0.7 for a metal's p."}, "notes": ["Our DFT code projects the states on free atoms' orbitals, made orthogonal by Löwdin's method, and our own script averages over energy, so counts and shares are approximate.", "A shell's centre is the mean energy of the middle 80% of its filled states, over all its element's atoms, and its marks are the means around their 10% and 90% points. Its count includes its share of the bonds, so a formally empty shell has one too.", "Energies are from the valence-band top, and states are counted down to −17 eV. A shell may have gaps between its marks, so its centre is a mean and needn't be a level. Weight in a distant band can pull a mark far out, and the centre too.", "The shares of the highest filled and the lowest empty state are means over any states that are degenerate with them. Those within 0.3 eV can differ, since a flatter band nearby can outweigh that state.", "The rest of the states lies in shells that aren't named, such as most elements' outer s, or in no orbital, as between the atoms. Most metals' empty p shells aren't projected on, so their neighbours' counts and shares take in part of that weight.", "The empty d shell of Sr is projected on for the shares, and not for the counts.", "The d shell of Sr is wide enough to take in part of the neighbours' states, so its weight in the filled states can be too high.", "These states are calculated without spin–orbit coupling, which would split Bi 6p and I 5p.", "The remaining notes are on the crystal's structure and ground state.", "Without spin–orbit coupling, the gap in r²SCAN+rVV10 of a compound of Pb, Bi or Po can be far wider than the real one, as it is in PbTe and Bi₂Te₃.", "With spin–orbit coupling a gap in r²SCAN+rVV10 is usually too narrow, so it needn't be nearer the real one than the gap without."], "values": {"filled_shells": {"Bi 6s": {"electrons_per_atom": 1.8, "centre_eV": -9.29, "lower_mark_eV": -9.4, "upper_mark_eV": -9.2}, "Bi 6p": {"electrons_per_atom": 5.0, "centre_eV": -0.62, "lower_mark_eV": -1.4, "upper_mark_eV": -0.1}, "As 4s": {"electrons_per_atom": 1.8, "centre_eV": -9.08, "lower_mark_eV": -9.2, "upper_mark_eV": -9.0}, "As 4p": {"electrons_per_atom": 5.0, "centre_eV": -1.03, "lower_mark_eV": -1.5, "upper_mark_eV": -0.4}, "I 5p": {"electrons_per_atom": 5.7, "centre_eV": -4.06, "lower_mark_eV": -4.6, "upper_mark_eV": -3.6}}, "shares_within_0.3_eV_of_the_valence_band_top_percent": {"Bi 6p": 60, "Sr 4d": 29, "As 4p": 7, "I 5p": 1, "the rest": 2}, "shares_within_0.3_eV_of_the_conduction_band_bottom_percent": {"Sr 4d": 92, "Bi 6p": 1, "I 5p": 1, "the rest": 6}, "shares_of_the_highest_filled_state_percent": {"Bi 6p": 53, "Sr 4d": 28, "As 4p": 13, "I 5p": 4, "the rest": 2}, "shares_of_the_lowest_empty_state_percent": {"Sr 4d": 94, "the rest": 5}}, "structure": {"cell": {"a": 8.294, "b": 14.369, "c": 8.269, "beta": 109.51}, "sites": [["Sr", "4i", 0.2476, 0, 0.7907], ["Sr", "8j", 0.2286, 0.1586, 0.2101], ["Bi", "4g", 0, 0.3331, 0], ["As", "2a", 0, 0, 0], ["I", "2d", 0, 0.5, 0.5], ["I", "4h", 0, 0.1661, 0.5]], "relaxed_in": "r²SCAN+rVV10", "starting_structure": "a calculated one from the Alexandria database"}, "ground_state": {"method": "r²SCAN+rVV10", "program": "our DFT code", "energy_above_hull_meV_per_atom": 15, "magnetic_order": "none"}, "run_times": {"this_property": ["Our DFT code, r²SCAN+rVV10 single point with density of states, 2 runs (12 atoms, 4×4×4 k-mesh, 448-point k-mesh for the density of states): 70 to 99 s each on 16 vCPUs (Intel Xeon).", "Of these, the runs added for the analysis of the shells (methods run: r²SCAN+rVV10) used 19 vCPU-minutes.", "Of these, the runs added for the analysis of the band edges (methods run: r²SCAN+rVV10) used 26 vCPU-minutes.", "A calculation may also rest on runs that weren't added for it."]}}